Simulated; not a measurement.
{"formula": "Mn3Pd5", "space_group": "Cmmm", "property": "magnetic ground state among collinear orders", "method": {"name": "r²SCAN", "program": "dft", "known_error": "On metals of V to Ni other than oxides and halides in our tests, it told rightly whether a magnet has a net moment or is an antiferromagnet in 82 of 96, made strong magnets' net moments 14% too large on average, and gave moments to 13 of 22 that have no magnetic order."}, "notes": ["The moments are spins alone, and a site's is that within a sphere whose radius is about 0.4 of its atom's shortest bond.", "A label such as Mn1 counts that element's sites, in the structure's order.", "Moments that are too large can reverse the polarisation's sign, as they do in iron.", "In our tests r²SCAN made most magnetic metals' net moments too large, a few by over half. A weak moment can be several times too large, and even a large one may not be real.", "r²SCAN's large moments on Mn made several metals' volumes over 5% too large in our tests."], "caution": "Some of these results are doubtful; see the notes after them.", "structure": {"cell": {"a": 7.435, "b": 7.968, "c": 4.006}, "sites": [["Mn", "2a", 0, 0, 0], ["Mn", "4j", 0, 0.2668, 0.5], ["Pd", "2b", 0.5, 0, 0], ["Pd", "4e", 0.25, 0.25, 0], ["Pd", "4h", 0.2322, 0, 0.5]], "relaxed_in": "r²SCAN", "starting_structure": "a calculated one from the Materials Project"}, "values": {"magnetic_order": "ferrimagnetic", "kind_of_order_is_decided_in_this_method": true, "net_moment_μB_per_formula_unit": 4.26, "magnetisation_T": 0.42, "site_moments_μB": {"Mn1": -4.15, "Mn2": 4.16, "Pd1": 0.09}, "spin_polarisation_at_fermi_level_percent": -4, "list_of_orders": [{"order": "the ground state's order (spins opposed in all of the Mn1–Mn2 pairs at 3.04 Å, none of the Mn2–Mn2 pairs at 3.61 Å and none at 3.66 Å)", "energy_meV_per_magnetic_atom": -64}, {"order": "spins opposed in all of the Mn1–Mn2 pairs at 3.04 Å, half of the Mn2–Mn2 pairs at 3.61 Å and all at 3.66 Å", "energy_meV_per_magnetic_atom": -29}, {"order": "spins opposed in half of the Mn1–Mn2 pairs at 3.04 Å, all of the Mn2–Mn2 pairs at 3.61 Å and none at 3.66 Å", "energy_meV_per_magnetic_atom": -14.7}, {"order": "parallel spins", "energy_meV_per_magnetic_atom": 0}]}, "ground_state": {"method": "r²SCAN", "program": "dft", "energy_above_hull_meV_per_atom": 2}, "notes_on_the_results": {"notes": ["By their coarse meshes of k-points, the list's energies can be several meV off.", "The polarisation is averaged over about 0.1 eV, and is negative since it favours the minority spin.", "Spins are opposed in all of the Mn1–Mn2 pairs at 2.92 Å and in none of the Mn2–Mn2 pairs at 3.72 Å.", "This is the lowest state found from 13 collinear starts. The list's distances and energies, per Mn, are from rougher runs with fewer k-points, on the structure relaxed from parallel spins. With the two compared states relaxed and with the full k-points, this state lies 82 meV per Mn below parallel spins. The list leaves out further states, from −12.8 up."]}}